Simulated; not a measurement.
{"formula": "Ba3SbP", "space_group": "P2_1/c", "property": "dielectric response", "method": {"name": "r²SCAN perturbation theory for the field, and r²SCAN+rVV10 finite displacements for the vibrations, at 0 K", "program": "dft", "known_error": "In our tests against measurements, in r²SCAN, electronic permittivities of main-group and closed-shell compounds were typically 4% too high (65 crystals), and static ones under 20 were 4% off (85, mostly measured at room temperature)."}, "notes": ["In our tests on crystals that have gaps under 1.5 eV and no Pb or Bi, the electronic permittivity was up to 40% off.", "The indices and the reflectance, at normal incidence, hold well below the gap and above the vibrations, and the polarisability is by Clausius and Mossotti's relation. A single permittivity is a mean over directions, and the single index and the reflectance follow from the mean electronic permittivity. The principal indices are listed lowest first, and the birefringence is their spread.", "Tensors have x along a and y in the plane of a and b, and a Born tensor is that of the atom at its site's listed position, with a row for each direction of the field. An element's sites are numbered in the structure's order.", "The listed frequencies are harmonic, at Γ and transverse, with each degenerate set given once. Stability away from Γ wasn't calculated.", "The values leave out spin–orbit coupling.", "The remaining notes are on the crystal's structure and ground state.", "Without spin–orbit coupling, a narrow gap in r²SCAN+rVV10 of a compound of Sb, Te, Hg or Tl can be too wide as well as too narrow."], "caution": "Some of these results are doubtful; see the notes after them.", "structure": {"cell": {"a": 9.634, "b": 8.948, "c": 9.319, "beta": 100.26}, "sites": [["Ba", "4e", 0.0464, 0.0005, 0.2192], ["Ba", "4e", 0.2602, 0.6109, 0.0783], ["Ba", "4e", 0.3718, 0.2082, 0.9793], ["Sb", "4e", 0.4062, 0.5654, 0.7628], ["P", "4e", 0.0636, 0.216, 0.5159]], "relaxed_in": "r²SCAN+rVV10", "starting_structure": "a calculated one from the Alexandria database"}, "values": {"static_permittivity": 19.2, "electronic_permittivity": 8.61, "ionic_permittivity": 10.6, "refractive_index": 2.93, "principal_refractive_indices": [2.865, 2.902, 3.034], "birefringence": 0.169, "reflectance_below_the_gap": 0.242, "electronic_polarisability_Å3_per_formula_unit": 33.8, "static_permittivity_tensor": [[18.4, 0, 0.9], [0, 18.9, 0], [0.9, 0, 20.2]], "electronic_permittivity_tensor": [[9.2, 0, 0.03], [0, 8.21, 0], [0.03, 0, 8.42]], "born_charges_e": [{"site": "Ba1", "mean": 2.33, "tensor": [[2.02, 0.13, 0.05], [0.29, 2.57, -0.02], [-0.13, 0.2, 2.41]]}, {"site": "Ba2", "mean": 2.37, "tensor": [[3.09, -0.16, 0.11], [-0.1, 2.09, 0.26], [0.29, 0.51, 1.91]]}, {"site": "Ba3", "mean": 2.35, "tensor": [[2.58, -0.02, -0.17], [-0.07, 2.14, -0.47], [-0.21, -0.29, 2.33]]}, {"site": "Sb", "mean": -3.27, "tensor": [[-3.45, -0.08, 0.06], [-0.03, -2.99, 0.11], [0.09, 0.12, -3.38]]}, {"site": "P", "mean": -3.77, "tensor": [[-4.24, -0.03, -0.06], [-0.05, -3.81, -0.2], [-0.05, -0.18, -3.27]]}], "infrared_active_frequencies_cm-1": [42, 48, 51, 57, 58, 67, 68, 72, 75, 78, 81, 84, 93, 93, 97, 98, 102, 103, 106, 112, 114, 122, 136, 172, 196, 204, 211], "permittivity_that_each_adds": [0.57, 0.04, 0.02, 0.01, 0.03, 0.19, 0.08, 0.14, 0.06, 0.05, 0.17, 0.21, 0.8, 0.73, 0.15, 0.14, 0.02, 0.96, 1.09, 0.0, 0.47, 0.96, 1.89, 0.42, 0.16, 1.15, 0.06], "other_optical_frequencies_cm-1": [44, 46, 49, 53, 54, 56, 57, 62, 63, 67, 70, 76, 77, 81, 85, 90, 91, 101, 101, 105, 110, 114, 115, 121, 126, 144, 188, 190, 217, 232], "highest_polar_longitudinal_frequency_cm-1": 244}, "ground_state": {"method": "r²SCAN+rVV10", "program": "dft", "energy_above_hull_meV_per_atom": 29, "magnetic_order": "none"}, "notes_on_the_results": {"notes": ["The least direct gap is only 1.03 eV in r²SCAN+rVV10, whose gaps are usually too narrow, so the electronic permittivity and the figures that grow with it may be too large. In our tests r²SCAN's ε∞ was 7% above measurement in GaAs, but 29% in Cu₂O, whose band edge has d states.", "Of the 10.6 that the ions add to the mean permittivity, 1.89 comes from the vibration at 136 cm⁻¹ (kinetic energy 85% P and 13% Ba), 1.15 from that at 204 cm⁻¹ (94% P) and 1.09 from that at 106 cm⁻¹ (61% Sb and 35% Ba). The lowest vibration that adds 0.1 or more is at 42 cm⁻¹ (76% Ba, 14% P and 10% Sb), and adds 0.57. The polar vibrations' mean frequency, weighted by what each adds and taken over inverse squares, is 95 cm⁻¹.", "The lowest optical vibration's kinetic energy is 76% Ba, 14% P and 10% Sb, and the highest one's 97% P.", "The structure's symmetry forbids piezoelectricity."]}, "run_times": {"this_property": ["r²SCAN+rVV10 finite-difference Γ-point phonons with their ground state (20 atoms, 36 k-points): 12 min on 16 vCPUs (Intel Xeon).", "r²SCAN DFPT permittivity and Born charges with their ground state (20 atoms, 36 k-points, further k-points of its own for the field's response): 3.2 min on 16 vCPUs (Intel Xeon).", "Together these used 4.1 vCPU-hours."]}}